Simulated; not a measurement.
{"formula": "Hf2TiP2", "space_group": "P4/mbm", "property": "Bader charges", "method": {"name": "r²SCAN, with Bader's analysis of the density", "program": "our DFT code", "known_error": "In our tests on over 100 crystals, our DFT code's and VASP's mean charges of an element differed by 0.01 e in the median, and by about 0.3 e at most, in perchlorates, where our DFT code's match a calculation with all the electrons."}, "notes": ["A Bader charge is not an oxidation state: in a salt it's usually smaller, and in an alloy it also counts how the atoms share the space.", "Our own script averages the atoms' charges, and gives any maximum of the density on a bond between two like atoms of a non-metal or metalloid to those atoms.", "Electrons between the atoms, as in an electride, count as an atom's unless the density has a maximum there.", "The values leave out spin–orbit coupling."], "values": {"mean_charges_e": {"Hf": 1.34, "Ti": 0.99, "P": -1.83}, "mean_basin_volumes_Å3": {"Hf": 14.5, "Ti": 12.3, "P": 19.9}}, "structure": {"cell": {"a": 6.721, "c": 3.592}, "sites": [["Hf", "4g", 0.1634, 0.6634, 0], ["Ti", "2b", 0, 0, 0.5], ["P", "4h", 0.3591, 0.8591, 0.5]], "relaxed_in": "r²SCAN", "starting_structure": "a calculated one from the Alexandria database"}, "ground_state": {"method": "r²SCAN", "program": "our DFT code", "energy_above_hull_meV_per_atom": 93, "magnetic_order": "none"}, "run_times": {"this_property": ["Our DFT code, r²SCAN single point with Bader charges (10 atoms, 576 k-points): 51 s on 4 vCPUs (Intel Xeon)."]}}